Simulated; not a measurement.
{"material": "amorphous Hf₈₀Ta₁₅La₅ oxide", "nominal_atomic_percent": {"Hf": 26.23, "La": 1.64, "O": 67.21, "Ta": 4.92}, "how_its_cells_were_made": "The learned potential PET-MAD-S 1.6 cooled 6 melts of about 99 atoms (starting temperature 3900 to 4500 K) at 86 to 99 K/ps, with its pressure corrected to DFT's, to 45% of their starting temperature, and then to 300 K in a few ps. VASP, in r²SCAN+rVV10 without spin, then relaxed each glass's atoms and volume at 0 K. Springs kept the hot anions from pairing. So fast a quench leaves more disorder than a real glass has, and the composition may really crystallise or unmix.", "cell": "Number 6 of 6. One cell's values scatter about the glass's.", "atoms_in_the_cell": {"Hf": 26, "La": 1, "O": 66, "Ta": 5}, "structure": {"method": "A learned potential's quench, last relaxed in r²SCAN+rVV10 by our DFT code.", "cubic_cell_side_angstrom": 10.593, "positions_angstrom": {"Hf": [[0.31, 4.34, 2.73], [7.15, 0.3, 4.19], [5.02, 10.45, 0.46], [8.03, 4.44, 1.38], [5.44, 3.12, 10.17], [2.13, 8.05, 0.9], [8.25, 4.42, 8.28], [7.95, 1.17, 0.89], [10.47, 5.84, 6.07], [8.46, 1.16, 7.48], [10.28, 1.2, 3.98], [7.77, 3.71, 4.66], [2.1, 1.17, 1.45], [5.46, 2.58, 6.63], [4.96, 2.4, 2.72], [2.7, 4.79, 0.65], [5.3, 5.96, 2.37], [10.44, 6.68, 9.35], [2.6, 3.28, 5.17], [10.01, 7.92, 3.68], [2.36, 6.72, 4.14], [5.41, 8.26, 4.54], [7.44, 8.01, 0.88], [9.6, 9.64, 9.46], [3.31, 10.47, 4.95], [8.03, 7.94, 6.82]], "La": [[2.56, 1.13, 8.24]], "O": [[0.98, 5.86, 7.84], [8.78, 7.68, 9.93], [6.16, 0.35, 2.07], [4.62, 4.18, 1.4], [1.03, 7.75, 5.49], [9.7, 5.46, 1.64], [8.45, 9.84, 0.52], [5.99, 8.91, 10.39], [7.94, 9.74, 8.04], [9.08, 1.1, 9.61], [3.87, 4.6, 9.54], [4.29, 10.26, 9.0], [5.96, 7.89, 2.61], [6.95, 4.87, 3.19], [9.15, 4.34, 5.99], [6.3, 4.38, 5.89], [6.29, 7.79, 7.92], [2.34, 9.8, 6.87], [9.71, 4.78, 9.73], [7.31, 9.18, 5.25], [5.21, 10.31, 4.24], [6.32, 2.17, 4.45], [8.66, 1.42, 5.43], [6.32, 5.22, 8.35], [9.16, 3.33, 3.27], [1.93, 3.16, 7.14], [3.02, 9.9, 0.92], [2.2, 5.26, 2.67], [7.3, 2.78, 7.54], [9.98, 9.7, 4.73], [0.91, 2.9, 4.17], [3.3, 8.59, 4.25], [0.17, 5.92, 4.01], [3.75, 1.62, 5.98], [0.67, 8.65, 10.13], [1.24, 7.91, 2.64], [6.34, 1.16, 10.13], [3.67, 6.43, 7.58], [6.35, 0.64, 6.94], [8.61, 8.12, 2.47], [10.41, 0.21, 7.58], [6.45, 6.9, 5.7], [0.56, 0.5, 2.36], [3.26, 1.19, 3.2], [4.41, 6.37, 4.2], [10.15, 8.34, 7.67], [6.71, 2.76, 1.62], [4.72, 9.22, 6.44], [1.51, 3.21, 1.39], [1.3, 0.48, 5.12], [1.1, 1.26, 10.14], [7.36, 3.78, 10.06], [8.95, 6.23, 7.69], [9.75, 2.85, 8.11], [4.66, 2.38, 8.46], [9.41, 2.76, 0.85], [9.07, 7.13, 5.3], [1.48, 6.29, 10.56], [4.11, 4.23, 6.72], [1.58, 3.82, 9.54], [3.69, 6.76, 1.22], [4.08, 1.83, 0.72], [1.99, 5.21, 5.57], [4.13, 3.63, 3.98], [8.57, 0.73, 2.86], [6.83, 6.05, 0.91]], "Ta": [[0.59, 9.5, 6.32], [10.49, 2.8, 9.86], [2.62, 4.78, 7.99], [5.39, 5.86, 6.93], [5.72, 9.64, 7.93]]}}, "density": {"method": "The volume that VASP's r²SCAN+rVV10 gave after the learned potential's quench.", "known_error": "It was 4% from the measured density (root mean square) in 45 oxide glasses and dense films.", "g_per_cm3": 9.42}, "thermal_conductivity": {"method": "Calculated by the harmonic theory of Allen and Feldman, in r²SCAN+rVV10 without spin, by our plane-wave PAW DFT code. That relaxed the cell's atoms again at its volume, to 0.003 eV/Å, and found its force constants by perturbation theory, at 500 eV and Γ. They were interpolated to 4×4×4 wavevectors, with the long-ranged forces of the Born charges. A mode's diffusivity sums its couplings to the others by the heat flux, and we gave that sum's delta function a Gaussian's standard deviation of 1.2 meV, which is four spacings of the lower half of the modes. The modes have Bose–Einstein statistics, and the structure is frozen at every temperature. Anharmonicity, the long free paths of sound waves, any electrons' heat and a film's interfaces are left out.", "known_error": "It usually reads low, and it failed its check on films. For about 55 bulk oxide glasses at room temperature, it gave a median 0.8 of the measured value, and 0.65 to 1.1 for eight in ten. About a quarter of those were measured as diffusivities, which we multiplied by our own heat capacities. For 19 oxide and nitride films the median was 0.8 too, but that range was 0.5 to 1.6, and it predicted the changes between one laboratory's films no better than assuming none. In–Zn and In–Ga–Zn oxides read 0.45 to 0.75, and no oxide of Hf or Zr could be checked. Other temperatures are nearly unchecked, and the cold values can be much lower still, as Si₃N₄'s was at 100 K.", "cautions": ["Some of these results are doubtful; see the notes after them."], "at_300_k_w_per_m_k": 0.867, "along_x_y_and_z_at_300_k_w_per_m_k": [0.915, 0.852, 0.834], "by_temperature_w_per_m_k": {"100 K": 0.434, "150 K": 0.592, "200 K": 0.713, "250 K": 0.803, "300 K": 0.867, "400 K": 0.948, "500 K": 0.994, "600 K": 1.02}, "notes_on_the_results": {"cautions": ["In this cell, some interpolated modes away from Γ are imaginary, and are left out."]}}, "dielectric_response": {"method": "Perturbation theory in r²SCAN+rVV10 by our DFT code, on a shifted 2×2×2 mesh, with the ions' part from the harmonic modes at Γ. One soft mode can dominate that part in a cell.", "known_error": "These weren't themselves checked against measurements. In 356 oxide cells both constants were a median 2% above those of a method in VASP, whose static constant erred by about 25% against measured oxides. That one was 1.6 to 1.8 times too high for five of nine films with much La or Zr, and only 0.4 to 0.6 of the four highest measured constants, those of Nb₂O₅, SrTa₂O₆, LaLuO₃ and a bismuth borate.", "electronic_dielectric_constant": 4.52, "static_dielectric_constant": 25.1, "mean_born_charges_e": {"Hf": 5.09, "La": 4.41, "O": -2.51, "Ta": 5.72}}, "run_times": ["r²SCAN+rVV10 relaxation, perturbation theory with a field and Allen–Feldman sums in our DFT code (98 atoms): 758 s on 16 vCPUs (AMD EPYC)."]}